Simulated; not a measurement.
{"formula": "Ti5Ga3O", "space_group": "P6_3/mcm", "property": "relaxed structure and formation energy", "method": {"name": "r²SCAN", "program": "dft", "known_error": "On alloys and other crystals with few anions or none in our tests, it missed measured formation enthalpies by 0.05 eV per atom and volumes by 1.5% on average. Its competing phases and elements may have used one too. Put on one zero, their energies agreed within 0.13 meV per atom in nine of ten, but about one magnetic run in fifty ended in another state."}, "notes": ["A learned potential took the relaxation's first steps, and DFT finished it. No distortion of lower symmetry was looked for, except any that an order of spins or orbitals brings, so the crystal may be unstable against one.", "The hull is built from a list of measured and predicted phases of these elements, in the same method. Most of those were relaxed by a learned potential and then loosely by DFT, which in a few left the potential's cell as it was.", "In our tests the cohesive energies of 22 transition metals missed by 0.4 eV per atom on average, and a compound carries its elements' errors in proportion.", "The states at the Fermi level are averaged over about 0.1 eV.", "A label such as Ti1 counts that element's sites, in the structure's order.", "The formation energy is relative to ω-Ti (lower in r²SCAN than its usual form), α-Ga and O₂ molecules.", "Our list of phases has no other structure of this formula, so none was compared."], "caution": "Some of these results are doubtful; see the notes after them.", "structure": {"cell": {"a": 7.536, "c": 5.278}, "sites": [["Ti", "4d", "1/3", "2/3", 0], ["Ti", "6g", 0.2307, 0, 0.25], ["Ga", "6g", 0.5961, 0, 0.25], ["O", "2b", 0, 0, 0]], "relaxed_in": "r²SCAN", "before_relaxation": {"source": "a calculated one from the Open Quantum Materials Database", "space_group": "P6_3/mcm", "cell": {"a": 7.555, "c": 5.278}, "sites": [["Ti", "4d", "1/3", "2/3", 0], ["Ti", "6g", 0.2297, 0, 0.25], ["Ga", "6g", 0.5958, 0, 0.25], ["O", "2b", 0, 0, 0]]}}, "values": {"formation_energy_eV_per_atom": -1.067, "energy_above_hull_meV_per_atom": 0, "cohesive_energy_eV_per_atom": 4.93, "band_gap_eV": 0.0, "states_at_fermi_level_per_eV_per_atom": 0.52, "unenhanced_sommerfeld_coefficient_mJ_per_K2_per_mol_of_atoms": 1.22, "density_g_per_cm3": 5.94, "volume_Å3_per_atom": 14.42, "magnetic_order": "antiferromagnetic", "kind_of_order_is_decided_in_this_method": false, "net_moment_μB_per_formula_unit": 0.0, "dimensions_of_bonding": 3, "is_polar": false, "nearest_neighbours_Å": {"Ti–O": 2.18, "Ti–Ga": 2.64, "Ti–Ti": 2.64}, "neighbours": {"Ti1": "8 Ti (2 at 2.64 and 6 at 3.25 Å) and 6 Ga at 2.65 Å", "Ti2": "2 O at 2.18 Å (74° apart), 5 Ga (2 at 2.64, 1 at 2.75 and 2 at 2.94 Å) and 10 Ti (2 at 3.01, 4 at 3.16 and 4 at 3.25 Å)", "Ga": "9 Ti at 2.64 to 2.94 Å and 2 Ga at 3.01 Å", "O": "6 Ti at 2.18 Å [OTi₆ octahedron]"}, "lowest_mixture_of_other_formulas": [{"formula": "Ti3Ga2O", "space_group": "P4_132", "share_of_atoms": 0.533, "formation_energy_eV_per_atom": -1.329, "structure_is_from": "Alexandria"}, {"formula": "Ti5Ga3", "space_group": "I4/mcm", "share_of_atoms": 0.356, "formation_energy_eV_per_atom": -0.507, "structure_is_from": "the Materials Project"}, {"formula": "Ti3GaO", "space_group": "Cmcm", "share_of_atoms": 0.111, "formation_energy_eV_per_atom": -1.455, "structure_is_from": "OQMD"}], "energy_above_that_mixture_meV_per_atom": -16}, "notes_on_the_results": {"notes": ["The relaxed crystal is itself among the listed phases, one from OQMD.", "The magnetic order is undecided, since the lowest states are too close to rank with confidence. DFT often gives a metal weak moments that the real one lacks, so this one's may not be real."]}, "run_times": {"relaxation_and_ground_state": ["The learned potential PET-MAD, first guess at the structure, which DFT may not use (18 atoms): 16 s on 4 vCPUs (AMD EPYC).", "r²SCAN single point, 3 runs (18 atoms): from 13 s (45 k-points, spin-polarised) to 15 s (216 k-points, light settings) on 4 vCPUs (AMD EPYC), summing to 43 s.", "r²SCAN single point, 24 runs (spin-polarised): from 9 s (18 atoms, 216 k-points, light settings) to 7.0 min (36 atoms, 144 k-points, light settings) on 16 vCPUs (AMD EPYC), summing to 23 min.", "r²SCAN relaxation, 5 runs (spin-polarised): from 18 s (18 atoms, 175 k-points, 5 steps) to 3.2 min (36 atoms, 240 k-points, 4 steps) on 16 vCPUs (AMD EPYC), summing to 4.9 min.", "r²SCAN single point (18 atoms, 216 k-points, spin-polarised, light settings): 2.9 min on 16 vCPUs (AMD EPYC).", "r²SCAN single point with band energies (36 atoms, 240 k-points, bands at 102 k-points, spin-polarised): 3.7 min on 16 vCPUs (AMD EPYC).", "Together these used 9.4 vCPU-hours."]}}